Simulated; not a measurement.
{"formula": "CsI", "space_group": "Pm-3m", "property": "the elastic constants, and the bulk, shear and Young's moduli, in a hybrid", "method": {"name": "small strains in a hybrid, starting from the crystal as relaxed in r²SCANh", "program": "dft", "run_in": "r²SCANh", "as_run": ["The DFT code strained the relaxed crystal in r²SCANh. Its stresses are corrected for a coarse k-mesh by runs of r²SCAN."], "in_general": "The crystal is strained slightly along each independent direction, in the hybrid that relaxed it and its own magnetic order. Each cell's atoms are relaxed on a coarse k-mesh, and r²SCAN's change of stress on a fine one corrects for that, except in a magnetic or correlated insulator, or where a strain nearly closes r²SCAN's gap. The moduli are Hill's means at 0 K. The DFT code relaxes the crystal and each strained cell's atoms, and gives the stresses. Our own scripts combine them and fit the constants."}, "notes": ["The DFT code strained the relaxed crystal in r²SCANh. Its stresses are corrected for a coarse k-mesh by runs of r²SCAN."], "structure": {"cell": {"a": 4.617}, "sites": [["Cs", "1a", 0, 0, 0], ["I", "1b", 0.5, 0.5, 0.5]], "relaxed_in": "r²SCANh", "starting_structure": "a measured one from the Crystallography Open Database"}, "values": {"bulk_modulus_in_GPa": 12, "shear_modulus_in_GPa": 7, "Young's_modulus_in_GPa": 18}, "notes_on_the_results": {"notes": ["Elastic constants in GPa (atoms relaxed under strains of about 1%): C₁₁ = 23.8, C₁₂ = 5.7, C₄₄ = 6.3.", "A polycrystal, by Hill's mean: bulk modulus 11.7 GPa, shear modulus 7.2 GPa, Young's modulus 18.0 GPa, Poisson's ratio 0.24.", "Held at the hybrid's lattice and not its own, and with its atoms relaxed, r²SCAN gives a bulk modulus of 11.9 GPa and a shear modulus of 7.3 GPa."]}, "run_times": {"this_calculation": ["r²SCAN relaxation in a fixed cell for the elastic constants, 3 runs (2 atoms, 256 k-points, 1 step): 3 to 9 s each on 4 vCPUs (AMD EPYC), summing to 18 s.", "r²SCANh relaxation in a fixed cell for the elastic constants, 2 runs (2 atoms, 32 k-points, 1 step): 17 to 18 s each on 16 vCPUs (Intel Xeon).", "r²SCAN single point for the elastic constants, 4 runs (2 atoms): from 1 s (32 k-points) to 2 s (256 k-points) on 4 vCPUs (AMD EPYC), summing to 6 s.", "Together these used 11 vCPU-minutes."]}}